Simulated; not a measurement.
{"property": "binding energies and charge levels of a defect pair", "host": "bulk 2H-WSe₂", "formula": "WSe2", "space_group": "P6_3/mmc", "defect": "P on a site of Se next to Re on a site of W", "symbol": "P_Se–Re_W", "method": "The defects' values and the gaps are calculated by DFT, and not measured. The main ones are the hybrid HSE06's, with r²SCAN's beside them where those were obtained. The program is the DFT code, a plane-wave PAW code, at 420 eV, with one mean-value k-point in each supercell. In every functional the cell is held at the measured lattice, and the host's sites and the distances between them are r²SCAN's. At each charge r²SCAN relaxed many starts in the small cell (sites, bonds made or broken, spins and random moves), and the best of those in the main cell. HSE06 then relaxed the best few at the charges that might be stable, with further starts where a carrier might settle on one atom. Charged cells have Kumagai and Oba's correction (Phys. Rev. B 89, 195205), by our own code, with the static permittivity. Band edges are the perfect crystal's in the same functional, a hybrid's from a coarse mesh plus r²SCAN's change to a fine one, and they aren't shifted to the measured gap. A hybrid's band edges have the atoms where its own relaxed perfect supercell has them. As a check of the size, r²SCAN's lowest structures were relaxed again in the large cell. There is no spin–orbit coupling, dispersion term or vibrational energy. Each run's spin is collinear and fixed. Open shells with no net spin were tried only on dangling bonds in a covalent crystal, or where some moments had turned over by themselves. Holes on separate anions were mostly tried only with parallel spins, so their net spin is undecided.", "known_error": "Against 60 measured levels of pairs, most of them in Si and none a deep one in an oxide, this method's HSE06 missed by 0.09 eV on average and by at most 0.42, so close levels or spins may be in the wrong order, and 14 of the 60 came out metastable or at or beyond a band's edge. Against 18 measured binding energies HSE06 missed by 0.21 eV on average and by at most 0.74, nearly always binding too strongly. Other functionals' values weren't checked against measurements. Levels in wide-gap oxides and nitrides are probably less sure, since they move with the share of exact exchange. The large cell moved about 95% of r²SCAN's levels and bindings by 0.09 eV or less, though it tends to move a layered host's further. Searching 61 defects again, with three times the random moves, found a lower state in HSE06 for 5 of them, by 0.2 to 0.5 eV, and at 7 of 183 stable charges.", "definitions": "The two parts are nearest neighbours of their kinds of site, and an interstitial lies beside its partner or on an atom beside it. A binding energy is the separate parts' energy less the pair's, so it's positive where they attract. At a fixed charge the parts share it in the cheapest way that their counted states allow, which may leave a hole (h⁺) or an electron (e⁻) to the crystal. At a given Fermi level each has its own stable charge, and electrons come and go at that level. A neutral defect is the lowest of its neutral state and its charged ones with their carriers given to the crystal, at the band's edge or self-trapped. Each charge has the lowest sites, shape and spin that were found for it, so a level may join states on unlike sites. Levels are thermodynamic. Stable charges, structures and unlabelled values are HSE06's. A level at or just beyond an edge is of a localised state, and may lie inside the real gap, above all where HSE06's is too narrow. Another functional's values are for the same charges, from its own valence band, and may lie outside its own gap. They're left out where no such state was obtained in it, or its lowest isn't counted. A state isn't counted if a carrier has over 30% of its weight spread on the far half of the atoms, so shallow, hydrogen-like levels are missing, and such a donor or acceptor shows as charged across the gap. Nor is one in which the host breaks down at an extreme charge, by joining its anions with more holes than the parts bring or by further atoms leaving their sites, though most that have a milder charge's shape do count, as do most pairs with v_O at +2. Such states weren't searched in full. A state's energy is its cell's less the perfect cell's, with its electrons exchanged at the valence band's top and no reservoir for its atoms. Its nearest atoms are in Å from its middle. An atom's moment is the spin in its share of the cell, which can be a neighbour's dangling bond's. A small v is a vacancy.", "notes_with_values_in_HSE06_unless_they_name_another_method": ["Some of these results are doubtful; see the notes after them."], "band_gap_eV": {"HSE06": 1.46, "r2SCAN": 1.1}, "binding_energies": {"at_fixed_charge": [{"reaction": "P_Se(-1) + Re_W(+1) → P_Se–Re_W(0)", "binding_eV": {"HSE06": 0.63, "r2SCAN": 0.61, "r2SCAN_in_the_large_cell": 0.57}}], "by_fermi_level_in_HSE06": [{"fermi_level": "the valence band's top", "reaction": "P_Se(0) + Re_W(+1) + e⁻ → P_Se–Re_W(0)", "binding_eV": {"HSE06": 0.51}}, {"fermi_level": "mid-gap", "reaction": "P_Se(-1) + Re_W(+1) → P_Se–Re_W(0)", "binding_eV": {"HSE06": 0.63}}, {"fermi_level": "the conduction band's bottom", "reaction": "P_Se(-1) + Re_W(-1) → P_Se–Re_W(0) + 2 e⁻", "binding_eV": {"HSE06": 0.17}}], "between_neutral_defects_in_HSE06": {"binding_eV": {"HSE06": 1.57}, "with_their_carriers_in_the_crystal": []}, "further_apart_in_r2SCAN": {"charge": 0, "about": "Some pairings beyond nearest neighbours, on the nearest pair's kinds of site, each relaxed once at its spin, with no search. A negative energy means that it's bound more strongly.", "pairings": [{"sites_apart_Å": 4.14, "energy_above_the_nearest_pair_eV": {"r2SCAN": 0.23}}, {"sites_apart_Å": 4.81, "energy_above_the_nearest_pair_eV": {"r2SCAN": 0.41}}, {"sites_apart_Å": 5.28, "energy_above_the_nearest_pair_eV": {"r2SCAN": 0.24}}, {"sites_apart_Å": 5.28, "energy_above_the_nearest_pair_eV": {"r2SCAN": 0.25}}]}}, "stable_charges_in_HSE06": [0], "charge_transition_levels": [], "levels_at_or_just_beyond_an_edge_in_HSE06": [{"transition": "(0/-1)", "above_valence_band_eV": {"HSE06": 1.51}, "below_conduction_band_in_HSE06_eV": -0.05}], "parts_alone": {"P_Se": {"stable_charges_in_HSE06": [0, -1], "charge_transition_levels": [{"transition": "(0/-1)", "above_valence_band_eV": {"HSE06": 0.13, "r2SCAN": 0.07, "r2SCAN_in_the_large_cell": 0.07}, "below_conduction_band_in_HSE06_eV": 1.34}]}, "Re_W": {"stable_charges_in_HSE06": [1, 0, -1], "charge_transition_levels": [{"transition": "(+1/0)", "above_valence_band_eV": {"HSE06": 1.07, "r2SCAN": 0.91, "r2SCAN_in_the_large_cell": 0.94}, "below_conduction_band_in_HSE06_eV": 0.39}, {"transition": "(0/-1)", "above_valence_band_eV": {"HSE06": 1.39, "r2SCAN": 1.17, "r2SCAN_in_the_large_cell": 1.18}, "below_conduction_band_in_HSE06_eV": 0.07}]}}, "states": [{"method": "HSE06", "charge": 0, "stable_for_fermi_levels_eV": [0.0, 1.46], "net_spin_μB": 0, "structure": "One P lies on a 3-fold site of Se, with 1 Re at 2.42 Å and 2 W at 2.43 Å. One Re lies on a 6-fold site of W, with 1 P at 2.42 Å, 5 Se at 2.49 to 2.50 Å and 2 W at 3.20 to 3.21 Å. Those two atoms are 2.42 Å apart.", "energy_eV": {"HSE06": 4232.288}, "of_which_Kumagai_Oba_correction_eV": 0, "nearest_atoms": ["P 0.80 0.46 -0.79", "Re -0.80 -0.46 0.79", "W 2.41 -0.46 0.78", "W 0.81 2.32 0.78", "Se 0.80 0.46 2.46", "Se -0.81 -2.33 -0.87", "Se -2.42 0.46 -0.87", "Se -0.82 -2.36 2.42", "Se -2.45 0.47 2.41", "Se -0.81 3.29 -0.89", "Se 2.44 -2.35 -0.89", "Se 4.06 0.47 -0.88", "Se 2.43 3.28 -0.88", "W 0.82 -3.32 0.77", "W -2.47 2.37 0.77", "W -2.46 -3.31 0.77", "W -4.09 -0.47 0.77"]}, {"method": "HSE06", "charge": -1, "stable_for_fermi_levels_eV": null, "net_spin_μB": 1, "structure": "One P lies on a 3-fold site of Se, with 1 Re at 2.38 Å and 2 W at 2.43 Å. One Re lies on a 6-fold site of W, with 1 P at 2.38 Å, 5 Se at 2.46 to 2.54 Å and 2 W at 3.09 Å. Those two atoms are 2.38 Å apart. Its largest moments, in μB, are 0.53 on Re, 0.14 on W and 0.14 on W.", "energy_eV": {"HSE06": 4233.796}, "of_which_Kumagai_Oba_correction_eV": 0.17}, {"method": "HSE06", "charge": -2, "stable_for_fermi_levels_eV": null, "net_spin_μB": 0, "structure": "One P lies on a 3-fold site of Se, with 1 Re at 2.35 Å and 2 W at 2.44 Å. One Re lies 0.30 Å from a 6-fold site of W, with 1 P at 2.35 Å, 5 Se at 2.44 to 2.56 Å and 2 W at 2.99 Å. Those two atoms are 2.35 Å apart.", "energy_eV": {"HSE06": 4235.614}, "of_which_Kumagai_Oba_correction_eV": 0.567}], "search": {"charges_tried": [-4, -3, -2, -1, 0, 1, 2], "r2SCAN_relaxations_in_the_small_cell": 333, "r2SCAN_relaxations_in_the_main_cell": 17, "HSE06_relaxations": 3}, "host_crystal": {"lattice": "measured (Schutte et al., Journal of Solid State Chemistry, 1987, doi:10.1016/0022-4596(87)90057-0), with the atoms relaxed in r²SCAN", "primitive_cell_Å": ["3.2820 0.0000 0.0000", "-1.6410 2.8423 0.0000", "0.0000 0.0000 12.9600"], "atoms_Å": ["W 0.0000 1.8949 3.2400", "W 1.6410 0.9474 9.7200", "Se 0.0000 1.8949 8.0526", "Se 1.6410 0.9474 4.9074", "Se 1.6410 0.9474 1.5726", "Se 0.0000 1.8949 11.3874"], "static_permittivity_in_r2SCAN_xx_yy_zz": [14.7, 14.7, 6.8], "supercells": {"small": {"atoms": 72, "nearest_image_Å": 11.4}, "main": {"atoms": 120, "nearest_image_Å": 13.1, "matrix": [[0, -4, 0], [1, 0, 1], [-5, -3, 0]], "k_point": [0.23, 0.27, 0.25]}, "large": {"atoms": 240, "nearest_image_Å": 18.3}}}, "notes_on_the_results": {"notes_with_values_in_HSE06_unless_they_name_another_method": ["HSE06's donor level of Re_W is probably too deep, since a review's effective-mass estimate (Krasheninnikov and others, Beilstein J. Nanotechnol. 17, 454) is 0.1 to 0.2 eV for the ionisation of such dopants in bulk crystals like MoS₂."]}, "run_times": ["search of many r²SCAN relaxations, four at a time, in the small cell, 11 runs (72 atoms): 1,494 to 5,086 s each on 16 vCPUs (AMD EPYC).", "r²SCAN relaxation, in the main cell, 24 runs: 88 to 460 s each on 8 vCPUs (AMD EPYC).", "HSE06 band edges, in the primitive cell (6 atoms): 15 s on 32 vCPUs (AMD EPYC).", "r²SCAN band edges, in the primitive cell, 2 runs (6 atoms): 6 to 10 s each on 32 vCPUs (AMD EPYC).", "HSE06 relaxation, in the main cell, 4 runs: 8 to 20 s each on one H100.", "r²SCAN relaxation, in the large cell, 3 runs: 6 to 17 s each on one H100.", "HSE06 band edges, in the primitive cell (6 atoms): 39 s on 16 vCPUs (Intel Xeon)."]}